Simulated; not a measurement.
{"step": "Me-amd* → CH3NC(CH2)NCH3* + H*", "abbreviations": {"Me-amd": "N,N'-dimethylacetamidinate, C4H9N2"}, "face": "MnP-type RhSi(011)", "about": "Part of a network of reactions for the thermal atomic layer deposition of RhSi on itself. The slab was cut from the crystal at rev-vdW-DF2's lattice (a = 5.570, b = 3.107, c = 6.393 Å), and is 7.0 Å thick, with its lowest 50% of atoms held and Si outermost. In rev-vdW-DF2 it had the lowest surface energy of 38 endings of 9 low-index faces that aren't polar, each in its smallest cell, at chemical potentials midway between those of the film's equilibria with its two neighbouring solids. In rev-vdW-DF2's tests of this slab with Cl, CO and an adatom, a finer k-mesh than the energies' moved an energy of adsorption by up to 0.02 eV (1.2%), and more held layers by 0.05 eV (3.8%), where the percentages are of those energies' mean size. The film is taken to be this form of the crystal, though it may grow in another, or be amorphous.", "method": "Plane-wave PAW DFT in our DFT code. rev-vdW-DF2 made the structures and vibrations, from starts that learned potentials proposed, and r²SCAN+rVV10, optB88-vdW and RPBE are single points on those structures. optB88-vdW is close kin to rev-vdW-DF2, so their agreement shows little, and RPBE has no dispersion, so it binds large fragments too weakly. A star marks what is adsorbed. Each fragment is alone in its cell on a clean face, where a film that grows is crowded and rough. Energies are electronic, with no zero-point energy unless they say so. The slab is Rh48Si48, with its lowest 48 atoms held, in a cell of 1.58 nm² by 25 Å, with a dipole correction. Its k-mesh is 2×2 shifted for structures and 2×2 shifted for energies, which are extrapolated from a Gaussian smearing of 0.2 eV. Each energy had a search for lower electronic states. rev-vdW-DF2's also tested for a magnet, and the other methods have spin only where it found one. Wavenumbers are with the slab held still, so by the reduced mass the stretch of a bond to one of its atoms is too low, by up to about half where that atom is much the lighter. Reactants and products are each at their lowest found, and apart, from runs that aren't among those timed here. Atoms count as bonded within 1.22 times the sum of their covalent radii plus 0.1 Å, and hollows of different stacking aren't told apart.", "search": "The learned potential PET-MAD began 18 scans and 40 guesses with the bonds half made, and refined the lowest, which it also tried at 24 other places. Another learned potential climbed from 32 copies of the lowest tops. DFT tried 3 of the lowest paths, and a lower one may exist. Moves between sites and conformers are taken to be faster than the step. One calculator jumped between all these structures, which is the likely cause of any warning on its trajectory's energy.", "known_errors": ["Against 15 barriers of small molecules on Ru, Rh, Ir and NiAl, derived from measurements (three are those of functionals that match molecular beams, one of them RPBE), the mean absolute error was 0.41 eV (46% of the mean size) in rev-vdW-DF2, 0.50 (55%) in r²SCAN+rVV10, 0.35 (39%) in optB88-vdW and 0.16 (18%) in RPBE. On average rev-vdW-DF2 put the 7 from the gas 0.56 eV (77%) too low, the 5 splittings on the surface 0.29 eV (31%) too low and the 3 recombinations 0.28 eV (22%) too high. In rev-vdW-DF2, 29 differences between them of over 0.2 eV (0.87 on average) were 58% off, and 86% had the right sign. So rev-vdW-DF2 missed our pass mark (0.2 eV and 25%, with differences under 50% off and 85% right in sign). RPBE met it. Trends between faces are barely tested. No measured case had a halogen, a precursor or a large ligand, or was on Mo or a silicide.", "A random 162 steps were searched again on PET-MAD alone, about three times as hard and from another seed. In rev-vdW-DF2 its top was over 0.1 eV lower (about 14% of a typical barrier) in 24, and that much higher in 11. Only 10 of the lower ones were converged saddles that lead to the products, and those were at most 0.5 eV lower.", "As a test of the program alone, VASP made r²SCAN+rVV10 single points on the same structures for 1099 steps of smaller fragments without spin. Its barriers differed from our DFT code's by a mean 0.004 eV (0.6% of their mean size), and by at most 0.03."], "outcome": "The top is a saddle that was converged on DFT's forces, with a negative curvature along its mode. DFT relaxations from its two sides gave the structures before and after it. Those could stop at 0.05 eV/Å, so either may be a shelf and no true minimum.", "top_above_the_reactants_eV": {"rev-vdW-DF2": 1.18, "r²SCAN+rVV10": 1.25, "optB88-vdW": 1.23, "RPBE": 1.53, "range": "0.35 eV, 27% of their mean size (0.07 eV without RPBE)"}, "reaction_energy_eV": {"rev-vdW-DF2": 0.67, "r²SCAN+rVV10": 0.67, "optB88-vdW": 0.67, "RPBE": 1.05, "range": "0.38 eV, 50% of their mean size (0.00 eV without RPBE)", "signs": "agree"}, "rates": {"about": "By transition-state theory, at kT/h over the highest in free energy of the top and the two sides, with no tunnelling, diffusion or count of equivalent paths. Where two fragments meet, a constant is per site, and is to be multiplied by both coverages. The adsorbate's atoms vibrate harmonically on a rigid slab, with imaginary modes and those under 50 cm⁻¹ raised to that, which understates the entropy of what is loosely bound.", "°C": [200, 300, 400], "forward": {"rev-vdW-DF2_zero_point_change_to_the_top_eV": -0.21, "rev-vdW-DF2_prefactor_over_the_top_at_300_°C_per_s": "1.9e+12", "log10_rate_constant_per_s": {"rev-vdW-DF2": [1.9, 3.8, 5.1], "r²SCAN+rVV10": [1.2, 3.2, 4.6], "optB88-vdW": [1.4, 3.4, 4.7], "RPBE": [-1.8, 0.7, 2.5], "range": [3.7, 3.1, 2.6], "range_without_RPBE": [0.7, 0.6, 0.5]}}, "backward": {"rev-vdW-DF2_zero_point_change_to_the_top_eV": -0.06, "rev-vdW-DF2_prefactor_over_the_top_at_300_°C_per_s": "3.4e+12", "log10_rate_constant_per_s": {"rev-vdW-DF2": [7.7, 8.6, 9.2], "r²SCAN+rVV10": [7.0, 8.0, 8.7], "optB88-vdW": [7.2, 8.2, 8.8], "RPBE": [8.0, 8.8, 9.4], "range": [1.0, 0.8, 0.7], "range_without_RPBE": [0.7, 0.6, 0.5]}}}, "in_rev-vdW-DF2": {"apart": {"Me-amd*": "N to 1 Si (×2)", "CH3NC(CH2)NCH3*": "C to 1 Rh; N to 1 Si (×2)", "H*": "H to 1 Si"}, "along_the_path": {"before": {"eV_against_the_top_on_the_structures_mesh": -0.48, "parting_C7–H8_Å": 1.12, "bonded": "N to 1 Si (×2)"}, "top": {"eV_against_the_top_on_the_structures_mesh": 0.0, "parting_C7–H8_Å": 1.58, "bonded": "N to 1 Si (×2); H to 1 Rh"}, "after": {"eV_against_the_top_on_the_structures_mesh": -0.37, "parting_C7–H8_Å": 3.01, "bonded": "N to 1 Si (×2); H to 1 Rh"}}, "at_the_top": {"bonds_to_the_slab_Å": {"N5–Si(s)": [1.82], "H8–Rh(s)": [1.75], "N11–Si(s)": [1.83]}, "own_bonds_Å": {"C1–N5": 1.47, "N5–C6": 1.4, "C6–C7": 1.39, "C6–N11": 1.4, "N11–C12": 1.48}, "bader_charge_e": -1.18, "bader_charges_e": {"C1": 0.32, "N5": -1.38, "C6": 0.77, "C7": -0.08, "N11": -1.34, "C12": 0.32}, "work_function_eV": {"clean": 4.84, "with_it": 4.39}, "d_band_centre_of_the_bonded_atoms_when_clean_eV": -2.06, "largest_move_of_a_slab_atom_Å": 0.24, "wavenumbers_cm-1": "565i 70 86 126 145 156 178 226 268 286 334 403 462 507 572 601 664 821 855 905 933 1040 1046 1083 1096 1110 1139 1160 1245 1358 1396 1406 1429 1433 1449 1453 1508 2912 2916 2982 2986 2994 3021 3049 3139", "structure_Å": "C1 0.00 0.00 2.55; H2 0.02 -0.40 3.58; H3 -0.83 -0.46 2.00; H4 -0.17 1.09 2.59; N5 1.27 -0.31 1.87; C6 2.39 0.44 2.24; C7 3.59 -0.24 2.36; H8 3.63 -0.33 0.78; H9 4.52 0.31 2.51; H10 3.59 -1.30 2.64; N11 2.36 1.82 2.01; C12 3.15 2.67 2.92; H13 4.24 2.53 2.83; H14 2.85 2.47 3.96; H15 2.93 3.72 2.68; Si(s) 1.25 -1.07 0.22; Rh(s) 3.19 0.02 -0.88; Si(s) 2.50 2.17 0.21"}}, "run_times": ["a search for a fragment's poses with the learned potential PET-MAD (111 atoms): 868 s on 16 vCPUs (AMD EPYC).", "a search for a step's saddles with the learned potential PET-MAD (111 atoms): 2,300 s on 16 vCPUs (AMD EPYC).", "rev-vdW-DF2 search for a saddle and its ends in our DFT code, with the learned potential PET-MAD choosing the steps (111 atoms): 1,558 s on 16 vCPUs (Intel Xeon).", "rev-vdW-DF2 relaxation of a slab in our DFT code (96 atoms): 34 s on 16 vCPUs (AMD EPYC).", "rev-vdW-DF2 single point on a slab in our DFT code, with a search for lower electronic states, 3 runs (96 to 111 atoms): 30 to 331 s each on 16 vCPUs (AMD EPYC).", "r²SCAN+rVV10 single point on a slab in our DFT code, with a search for lower electronic states, 2 runs (96 to 111 atoms): 138 to 199 s each on 16 vCPUs (AMD EPYC).", "optB88-vdW single point on a slab in our DFT code, with a search for lower electronic states, 2 runs (96 to 111 atoms): 26 to 38 s each on 16 vCPUs (AMD EPYC).", "RPBE single point on a slab in our DFT code, with a search for lower electronic states, 2 runs (96 to 111 atoms): 19 to 33 s each on 16 vCPUs (AMD EPYC).", "searches for saddles and their ends with a learned potential, and not DFT (111 atoms): 27 s on one shared H100.", "rev-vdW-DF2 force constants of an adsorbate by finite differences in our DFT code, 3 runs (111 atoms): 534 to 2,059 s each on 16 vCPUs (AMD EPYC, Intel Xeon)."]}